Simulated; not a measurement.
{"formula": "Hf2Pt3", "space_group": "I4/mmm", "property": "plasma frequency and Fermi velocity", "method": {"name": "r²SCAN", "program": "The DFT code and BoltzTraP2 26.3.1", "known_error": "In our tests on 28 metals, its plasma frequencies missed the measured ones by 13% in the median and were mostly too high, most of all in the magnets Fe and FeSn, at 1.7 and 2.6 times the measured."}, "notes": ["BoltzTraP2 interpolated the bands from 525 irreducible k-points. The sums over the Fermi surface are at 300 K, without spin–orbit coupling. The plasma frequency is Drude's, unscreened. All electrons are taken to have one mean free path λ, which isn't calculated. Correlations that make electrons heavier are left out."], "values": {"plasma_frequency_eV": 4.88, "rms_fermi_velocity_1e5_m_per_s": 6.3, "resistivity_times_mean_free_path_1e-16_ohm_m2": 13.4, "lowest_plasma_frequency_eV": 4.12, "highest_plasma_frequency_eV": 5.21, "resistivity_times_mean_free_path_along_best_axis_1e-16_ohm_m2": 11.7, "resistivity_times_mean_free_path_along_worst_axis_1e-16_ohm_m2": 18.7}, "structure": {"cell": {"a": 3.463, "c": 14.693}, "sites": [["Hf", "4e", 0, 0, 0.3891], ["Pt", "2a", 0, 0, 0], ["Pt", "4e", 0, 0, 0.1945]], "relaxed_in": "r²SCAN", "starting_structure": "a calculated one from the Materials Project"}, "ground_state": {"method": "r²SCAN", "program": "dft", "energy_above_hull_meV_per_atom": 15, "magnetic_order": "none"}, "notes_on_the_results": {"notes": ["The plasma frequency is 5.21 eV in the ab plane and 4.12 along c, with a root mean square of 4.88.", "The resistivity times λ is 11.7 × 10⁻¹⁶ Ω m² in the ab plane and 18.7 along c, with a harmonic mean of 13.4."]}, "run_times": {"this_property": ["r²SCAN single point with band energies, 4 runs (5 atoms, 512 k-points): from 7 s (bands at 87 k-points) to 14 s (bands at 320 k-points) on 4 vCPUs (AMD EPYC), summing to 45 s.", "r²SCAN single point with band energies (5 atoms, 512 k-points, bands at 525 k-points): 7 s on 16 vCPUs (AMD EPYC).", "BoltzTraP2, band interpolation and Boltzmann transport, 3 runs (5 atoms, 4 bands): from 8 s (87 irreducible k-points) to 9 s (525 irreducible k-points) on 4 vCPUs (AMD EPYC), summing to 25 s.", "Together these used 6.5 vCPU-minutes."]}}